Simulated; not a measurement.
{"formula": "Na3LaAc2S6", "space_group": "C2/m", "property": "band gap", "method": {"name": "HSE06, without phonons or spin–orbit coupling, but for the values that name the coupling", "program": "dft", "known_error": "In our tests on 150 semiconductors to which it gave 1 to 4 eV, HSE06 missed the measured gap by 0.3 eV on average, and was up to about 1 eV too narrow in ionic ones."}, "notes": ["HSE06's band edges were sought on its k-mesh, at points where the ground state's bands lie at or near their edges, and where its own levels pointed to a narrower gap. So a place that symmetry doesn't fix is usually taken from those bands, and is only rough.", "The change that spin–orbit coupling makes to the gap is from HSE06 made self-consistent with it.", "Coordinates of k are in the reciprocal axes of the conventional cell."], "structure": {"cell": {"a": 18.098, "b": 4.299, "c": 8.244, "beta": 99.58}, "sites": [["Na", "2a", 0, 0, 0], ["Na", "4i", 0.3355, 0, 0.6679], ["La", "2c", 0, 0, 0.5], ["Ac", "4i", 0.3338, 0, 0.1705], ["S", "4i", 0.1626, 0, 0.5797], ["S", "4i", 0.1669, 0, 0.0804], ["S", "4i", 0.4995, 0, 0.2612]], "relaxed_in": "r²SCAN+rVV10", "starting_structure": "a calculated one from the Alexandria database"}, "values": {"band_gap_eV": 3.5, "gap_type": "indirect", "valence_top_at": "near k = (0.2, 0.14, 0.03)", "conduction_bottom_at": "zone-boundary point k = (0.5, 0.5, 0)", "least_direct_gap_eV": 3.64, "least_direct_gap_at": "near k = (0.66, 0, 0.05)", "band_gap_with_spin_orbit_eV": 3.49, "least_direct_gap_with_spin_orbit_eV": 3.62}, "ground_state": {"method": "r²SCAN+rVV10", "program": "dft", "energy_above_hull_meV_per_atom": 7, "band_gap_eV": 2.98, "band_gap_with_spin_orbit_eV": 2.98, "magnetic_order": "none"}, "run_times": {"this_property": ["HSE06 single point with band energies, 2 runs (12 atoms): 9 s (15 k-points, bands at 3 k-points) and 21 s (36 k-points, bands at 7 k-points) on 16 vCPUs (AMD EPYC).", "HSE06+SOC single point with band energies (12 atoms, 15 k-points, bands at 3 k-points): 7.1 min on 32 vCPUs (AMD EPYC).", "Together these used 3.9 vCPU-hours."]}}